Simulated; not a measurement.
{"formula": "C12H15Cl2CoN4O", "space_group": "P-1", "property": "effective masses", "method": {"name": "r²SCAN+rVV10 without spin–orbit coupling or phonons, as the bare bands' conductivity masses, averaged over each edge's carriers at 300 K", "program": "The DFT code and BoltzTraP2 26.3.1"}, "notes": ["A carrier's mass is the harmonic mean over directions.", "The distance to the next band is the least at one k-point, among the states within 0.1 eV of the edge.", "A density-of-states mass gives the effective density of states at 300 K, and can lie under the conductivity mass where a band isn't parabolic.", "Values are capped at 50 mₑ. A heavier mass is only rough, and the interpolation's noise can make it far too light.", "Coordinates of k are in the reciprocal axes of the conventional cell.", "The remaining notes are on the crystal's structure and ground state.", "In a crystal of molecules, the gap in r²SCAN+rVV10 was typically 35 to 45% narrower than by G₀W₀ in our tests."], "caution": "Some of these results are doubtful; see the notes after them.", "values": {"electron_mass_mₑ": 7.5, "electron_masses_by_direction_mₑ": {"at 7° from a": 3.6, "at 8° from b": 8.6, "normal to the ab plane": "over 50"}, "electron_density_of_states_mass_mₑ": 9.1, "effective_density_of_conduction_states_at_300_K_per_cm3": 6.9e+20, "conduction_bottom_at": "near k = (0.08, 0.35, 0.04)", "distance_to_the_next_conduction_band_eV": 0.03, "hole_mass_mₑ": 41, "hole_masses_by_direction_mₑ": {"along a": 17, "at 13° from the normal to the ac plane": "over 50", "at 3° from the normal to the ab plane": "over 50"}, "hole_density_of_states_mass_mₑ": 16, "effective_density_of_valence_states_at_300_K_per_cm3": 1.7e+21, "valence_top_at": "zone-boundary point k = (0.5, 0, 0)", "distance_to_the_next_valence_band_eV": 0.0}, "structure": {"cell": {"a": 8.462, "b": 8.938, "c": 10.362, "alpha": 70.58, "beta": 74.73, "gamma": 74.41}, "sites": [["Co", "2i", 0.0585, 0.3429, 0.0897], ["C", "2i", 0.0635, 0.963, 0.7492], ["C", "2i", 0.0833, 0.6034, 0.6484], ["C", "2i", 0.1149, 0.764, 0.6374], ["C", "2i", 0.1586, 0.0563, 0.6375], ["C", "2i", 0.2132, 0.8508, 0.5223], ["C", "2i", 0.2379, 0.9976, 0.5233], ["C", "2i", 0.2994, 0.4916, 0.9108], ["C", "2i", 0.3617, 0.0976, 0.1581], ["C", "2i", 0.3639, 0.8593, 0.9592], ["C", "2i", 0.3923, 0.3389, 0.9859], ["C", "2i", 0.4352, 0.7095, 0.0385], ["C", "2i", 0.4664, 0.9579, 0.86], ["O", "2i", 0.4593, 0.3325, 0.6636], ["N", "2i", 0.0448, 0.8179, 0.7507], ["N", "2i", 0.0574, 0.4335, 0.235], ["N", "2i", 0.1412, 0.5117, 0.9482], ["N", "2i", 0.2926, 0.2427, 0.0846], ["H", "2i", 0.003, 0.001, 0.8421], ["H", "2i", 0.0562, 0.6031, 0.5509], ["H", "2i", 0.0425, 0.5568, 0.1936], ["H", "2i", 0.1685, 0.3932, 0.2711], ["H", "2i", 0.1943, 0.5087, 0.669], ["H", "2i", 0.1734, 0.1714, 0.6413], ["H", "2i", 0.2737, 0.7998, 0.4359], ["H", "2i", 0.2294, 0.8994, 0.9763], ["H", "2i", 0.2763, 0.0239, 0.2321], ["H", "2i", 0.3175, 0.0675, 0.4375], ["H", "2i", 0.3656, 0.5784, 0.8274], ["H", "2i", 0.3609, 0.6302, 0.1203], ["H", "2i", 0.417, 0.0784, 0.7995], ["H", "2i", 0.4356, 0.3449, 0.573], ["H", "2i", 0.4841, 0.5794, 0.3519], ["Cl", "2i", 0.0584, 0.2157, 0.9329], ["Cl", "2i", 0.3675, 0.3772, 0.3726]], "relaxed_in": "r²SCAN+rVV10", "starting_structure": "a measured one from the Crystallography Open Database"}, "ground_state": {"method": "r²SCAN+rVV10", "program": "dft", "energy_above_hull_meV_per_atom": 171, "magnetic_order": "none"}, "notes_on_the_results": {"notes": ["Electrons, whose edge lies at a point near k = (0.08, 0.35, 0.04): 3.62 mₑ at 7° from a, 8.60 at 8° from b and 150 normal to the ab plane, with a harmonic mean of 7.51. Their density-of-states mass, with all bands and valleys, is 9.14 mₑ. At the edge's own wavevector, the next band lies 0.14 eV higher. Among the states within 0.1 eV of the edge, that vertical distance falls to about 0.03 eV.", "Holes, whose edge lies at the zone-boundary point k = (0.5, 0, 0): 17.3 mₑ along a, 78 at 13° from the normal to the ac plane and 420 at 3° from the normal to the ab plane, with a harmonic mean of 41.1. Their density-of-states mass, with all bands and valleys, is 16.3 mₑ. At the edge's own wavevector, the next band lies 0.06 eV lower. Among the states within 0.1 eV of the edge, that vertical distance falls to zero.", "HSE06 puts the valence top at zone-boundary point k = (0, 0, 0.5), so the holes' masses may differ from these."], "on_the_method": {"known_error": "We have no test on crystals of molecules or on bands as narrow as its electrons' and holes', whose masses depend strongly on the functional, and whose real carriers often hop as small polarons."}}, "run_times": {"this_property": ["r²SCAN+rVV10 single point with band energies, 5 runs (70 atoms, 18 k-points): from 11 s (bands at 1 k-point) to 65 s (bands at 320 k-points) on 16 vCPUs, summing to 3.4 min.", "BoltzTraP2, band interpolation and Boltzmann transport (70 atoms, 12 bands, 301 irreducible k-points): 6 s on 4 vCPUs (Intel Xeon).", "Together these used 55 vCPU-minutes."]}}